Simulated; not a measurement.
{"formula": "CsGeCl3", "space_group": "R3m", "property": "an insulator's quasiparticle gap, with spin–orbit coupling", "method": {"name": "G₀W₀ with spin–orbit coupling, starting from the crystal as relaxed in r²SCAN+rVV10", "program": "dft", "run_in": "G₀W₀ with spin–orbit coupling", "as_run": ["G₀W₀ from r²SCAN, by the DFT code, on the structure that r²SCAN+rVV10 relaxed in the DFT code, with the screening's full dependence on frequency and without phonons. Each band edge is then moved as spin–orbit coupling moves it in r²SCAN."], "by_quantity": ["band gap, least direct gap: G₀W₀ from r²SCAN, plus r²SCAN's shift by spin–orbit coupling"], "in_general": "One step of many-body perturbation theory corrects the band edges, usually r²SCAN's. With elements beyond Ni, each then moves as spin–orbit coupling moves it in r²SCAN. Excitons and phonons are left out. On 23 heavy-atom crystals it missed measured gaps by 0.2 eV on average and 0.9 at worst, mostly too wide. Beyond those, CsF's was 0.8 too narrow. Copper's filled d levels make gaps about 1 eV too narrow, probably partly because our basis is incomplete. The DFT code calculates the quasiparticle levels, and r²SCAN's with and without the coupling. Our own scripts extrapolate the first in plane waves and k-points, interpolate them onto the crystal's denser bands, and add the coupling's effect.", "caveats": ["No parameter was fitted to measurement, but r²SCAN is G₀W₀'s usual start here because it came nearest to measured gaps in tests, which may have included this crystal."]}, "notes": ["G₀W₀ from r²SCAN, by the DFT code, on the structure that r²SCAN+rVV10 relaxed in the DFT code, with the screening's full dependence on frequency and without phonons. Each band edge is then moved as spin–orbit coupling moves it in r²SCAN."], "structure": {"cell": {"a": 7.573, "c": 9.294}, "sites": [["Cs", "3a", 0, 0, 0], ["Ge", "3a", 0, 0, 0.4859], ["Cl", "9b", 0.1534, 0.8466, 0.3485]], "relaxed_in": "r²SCAN+rVV10", "starting_structure": "a calculated one from the Materials Project"}, "values": {"band_gap_by_G₀W₀_plus_r²SCAN's_shift_by_spin–orbit_coupling_in_eV": 3.3, "least_direct_gap_by_G₀W₀_plus_r²SCAN's_shift_by_spin–orbit_coupling_in_eV": 3.3, "excess_of_the_least_direct_gap_over_the_band_gap_by_G₀W₀_plus_r²SCAN's_shift_by_spin–orbit_coupling_in_eV": 0}, "notes_on_the_results": {"notes": ["Band gap in G₀W₀, with spin–orbit coupling: 3.30 eV, direct, at the zone-boundary point k = (0, 0, 1.5). Here k is in the reciprocal axes of the conventional cell. Without the coupling the band gap is 3.38 eV. The steps and the error that follow are of that gap.", "In r²SCAN without rVV10, G₀W₀'s two edge states lie 2.02 eV apart. With bare exact exchange in place of r²SCAN's exchange and correlation they would lie 7.1 eV apart, so screening takes back 3.8 eV. The quasiparticles' weights Z are 0.78 at the top and 0.79 at the bottom.", "Convergence: 80 k-points, with the screening and the empty bands cut off at 100 eV, give an unconverged 3.14 eV. Extrapolating the mesh, from 32 and 80 points, changes that by +0.03 eV. Extrapolating the basis, by runs with harder PAW files and cutoffs of up to 400 eV on a coarser mesh, and by a remainder that is fitted to higher cutoffs in small cells, changes it by +0.22 eV. The numerical error is about ±0.10 eV, mostly from carrying the basis's effect from the coarser mesh to the edge states."], "on_the_method": {"caveats": ["The numerical error is about ±0.10 eV, mostly from carrying the basis's effect from the coarser mesh to the edge states."], "uncertainty_of_the_calculation": {"band gap": "0.1 eV"}}}, "run_times": {"this_calculation": ["G₀W₀@r²SCAN quasiparticle energies with their ground state, 6 runs (5 atoms): from 4 s (2 k-points, 371 bands, 100 eV screening cutoff) to 31 s (2 k-points, 1,487 bands, 260 eV screening cutoff) on 4 vCPUs (AMD EPYC), summing to 92 s.", "G₀W₀@r²SCAN quasiparticle energies with their ground state (5 atoms, 2 k-points, 2,817 bands, 400 eV screening cutoff): 44 s on 16 vCPUs (Intel Xeon).", "r²SCAN+rVV10 single point with band energies, 2 runs (5 atoms, 54 k-points): 3 s (bands at 2 k-points) and 4 s (bands at 10 k-points) on 4 vCPUs (AMD EPYC).", "r²SCAN single point, 2 runs (5 atoms): 6 s (54 k-points) and 9 s (256 k-points) on 4 vCPUs (AMD EPYC).", "r²SCAN single point with band energies, 3 runs (5 atoms, 54 k-points): from 3 s (bands at 2 k-points) to 9 s (bands at 69 k-points) on 4 vCPUs (AMD EPYC), summing to 19 s.", "r²SCAN+SOC single point with band energies (5 atoms, 54 k-points, with a search for the band edges over many further k-points): 11 s on 16 vCPUs (Intel Xeon).", "Together these used 24 vCPU-minutes."]}}